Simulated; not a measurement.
{"fragment": "CH3CCH", "formula": "C3H4", "face": "hexagonal MoSi₂(10-11)", "about": "Part of a network of reactions for the thermal atomic layer deposition of MoSi2 on itself. The slab was cut from the crystal at rev-vdW-DF2's lattice (a = 4.612, c = 6.600 Å), and is 6.8 Å thick, with its lowest 45% of atoms held and Si outermost. In rev-vdW-DF2 it had the lowest surface energy, by only 0.7%, of 24 endings of 6 low-index faces that aren't polar, each in its smallest cell, at chemical potentials midway between those of the film's equilibria with its two neighbouring solids. In rev-vdW-DF2's tests of this slab with Cl, CO and an adatom, a finer k-mesh than the energies' moved an energy of adsorption by up to 0.02 eV (1.5%), a wider cell (where the site was the same) by 0.02 eV (1.3%), and more held layers by 0.03 eV (2.0%), where the percentages are of those energies' mean size. The solid MoSi2 of a cycle's reactions is the usual form, against which this one's static energy is +0.028 eV an atom in rev-vdW-DF2. The film is taken to be this form of the crystal, though it may grow in another, or be amorphous.", "method": "Plane-wave PAW DFT. rev-vdW-DF2 made the structures and vibrations, from starts that learned potentials proposed, and r²SCAN+rVV10, optB88-vdW and RPBE are single points on those structures. optB88-vdW is close kin to rev-vdW-DF2, so their agreement shows little, and RPBE has no dispersion, so it binds large fragments too weakly. A star marks what is adsorbed. Each fragment is alone in its cell on a clean face, where a film that grows is crowded and rough. Energies are electronic, with no zero-point energy unless they say so. The slab is Mo18Si42, with its lowest 27 atoms held, in a cell of 1.07 nm² by 25 Å, with a dipole correction. Its k-mesh is 2×2 shifted for structures and 3×3 for energies, which are extrapolated from a Gaussian smearing of 0.2 eV. Each energy had a search for lower electronic states. rev-vdW-DF2's also tested for a magnet, and the other methods have spin only where it found one. Free molecules and solids were relaxed in rev-vdW-DF2 too, in cells and meshes of their own, and each method has one cutoff for them and the slab. Atoms count as bonded within 1.22 times the sum of their covalent radii plus 0.1 Å, and hollows of different stacking aren't told apart. Wavenumbers are with the slab held still, so by the reduced mass the stretch of a bond to one of its atoms is too low, by up to about half where that atom is much the lighter.", "search": "The learned potential PET-MAD relaxed 112 starts, which were made by docking it at random sites. It then tried 64 changes to the lowest. Another learned potential relaxed 144 more starts. DFT relaxed 4 of the proposed structures.", "known_errors": ["Against 9 binding energies of H, O and small molecules on Ru, Rh and Ir, derived from measurements, the mean absolute error was 0.33 eV (29% of the mean size) in rev-vdW-DF2, 0.49 (43%) in r²SCAN+rVV10, 0.33 (29%) in optB88-vdW and 0.29 (25%) in RPBE. In rev-vdW-DF2, all of them were too strong. RPBE's error is mostly that of NH₃ and two alkanes, which it binds too weakly or not at all. In rev-vdW-DF2, 7 differences between them of over 0.2 eV (0.61 on average) were 25% off, and 100% had the right sign. So rev-vdW-DF2 missed our pass mark (0.2 eV and 25%, with differences under 50% off and 85% right in sign). Trends between faces are barely tested. No measured case had a halogen, a precursor or a large ligand, or was on Mo or a compound.", "A random 75 early fragments were searched again, about three times as hard and from another seed. In rev-vdW-DF2 that found a state over 0.1 eV lower (3% of a mean formation energy) in 6 of them, by at most 0.8 eV. The larger ones among them had had about 50 to 65 starts on PET-MAD, where later ones have 112."], "first_starts_that_became_something_else_on_PET-MAD": {"CH3CC* + H*": 1}, "adsorption_energy_eV": {"reaction": "CH3CCH(g) → CH3CCH*", "rev-vdW-DF2": -2.63, "r²SCAN+rVV10": -2.85, "optB88-vdW": -2.57, "RPBE": -1.71, "range": "1.14 eV, 47% of their mean size (0.28 eV without RPBE)", "signs": "agree"}, "formation_energy_eV": {"reaction": "3 CH4(g) → CH3CCH* + 4 H2(g)", "rev-vdW-DF2": 2.21, "r²SCAN+rVV10": 2.46, "optB88-vdW": 2.2, "RPBE": 3.26, "range": "1.06 eV, 42% of their mean size (0.26 eV without RPBE)", "signs": "agree"}, "desorption": {"about": "Whole, by detailed balance with an ideal gas, assuming that every collision sticks with no barrier, on 15 sites a nm². It may react sooner. The adsorbate's atoms vibrate harmonically on a rigid slab, with imaginary modes and those under 50 cm⁻¹ raised to that, which understates the entropy of what is loosely bound.", "°C": [200, 300, 400], "rev-vdW-DF2_zero_point_change_on_adsorbing_eV": 0.1, "free_energy_of_adsorption_at_10_Pa_eV": {"rev-vdW-DF2": [-1.23, -0.95, -0.68], "r²SCAN+rVV10": [-1.46, -1.18, -0.9], "optB88-vdW": [-1.18, -0.9, -0.62], "RPBE": [-0.32, -0.04, 0.24]}, "log10_rate_constant_per_s": {"rev-vdW-DF2": [-9.0, -4.3, -1.0], "r²SCAN+rVV10": [-11.4, -6.3, -2.7], "optB88-vdW": [-8.4, -3.8, -0.6], "RPBE": [0.7, 3.7, 5.8], "range": [12.1, 10.0, 8.5], "range_without_RPBE": [3.0, 2.5, 2.1]}}, "in_rev-vdW-DF2": {"bonded": "C to 1 Mo and 1 Si (×2)", "bonds_to_the_slab_Å": {"C1–Si(s)": [1.87], "C1–Mo(s)": [2.35], "C3–Si(s)": [1.87], "C3–Mo(s)": [2.48]}, "own_bonds_Å": {"C1–H2": 1.1, "C1–C3": 1.4, "C3–C4": 1.51, "C4–H5": 1.1, "C4–H6": 1.1, "C4–H7": 1.1}, "bader_charge_e": -1.53, "bader_charges_e": {"C1": -0.86, "H2": 0.04, "C3": -0.77, "C4": 0.03, "H5": 0.01, "H6": 0.02, "H7": 0.01}, "work_function_eV": {"clean": 5.07, "with_it": 4.68}, "d_band_centre_of_the_bonded_atoms_when_clean_eV": -0.1, "largest_move_of_a_slab_atom_Å": 0.34, "wavenumbers_cm-1": "131 165 230 296 345 436 438 672 818 946 991 1048 1197 1334 1347 1411 1424 2913 2975 2992 3004", "poses_and_their_eV_above_it_on_the_structures_mesh": [["C to 1 Mo and 1 Si (×2)", 0.0], ["C to 1 Mo and 1 Si (×2)", 0.04], ["C to 1 Mo and 2 Si; C to 1 Mo and 1 Si", 0.3], ["C to 1 Si (×2)", 0.5]], "structure_Å": "C1 0.00 0.00 0.92; H2 -0.76 0.13 1.70; C3 0.69 -1.22 0.89; C4 0.43 -2.23 1.98; H5 0.53 -3.27 1.63; H6 1.15 -2.08 2.79; H7 -0.59 -2.11 2.39; Mo(s) -0.67 -0.89 -1.15; Si(s) 0.50 1.59 0.07; Si(s) 1.85 -1.59 -0.52"}, "run_times": ["a search for a fragment's poses with the learned potential PET-MAD (67 atoms): 533 s on 16 vCPUs (Intel Xeon).", "relaxations with a learned potential, and not DFT (67 atoms): 19 s on one shared H100.", "rev-vdW-DF2 relaxation of a slab, 5 runs (60 to 67 atoms): 35 to 195 s each on 16 vCPUs (AMD EPYC, Intel Xeon).", "rev-vdW-DF2 single point on a slab, with a search for lower electronic states, 3 runs (60 to 67 atoms): 21 to 159 s each on 16 vCPUs (AMD EPYC, Intel Xeon).", "r²SCAN+rVV10 single point on a slab, with a search for lower electronic states, 2 runs (60 to 67 atoms): 94 to 142 s each on 16 vCPUs (Intel Xeon).", "optB88-vdW single point on a slab, with a search for lower electronic states, 2 runs (60 to 67 atoms): 26 to 38 s each on 16 vCPUs (AMD EPYC, Intel Xeon).", "RPBE single point on a slab, with a search for lower electronic states, 2 runs (60 to 67 atoms): 29 to 33 s each on 16 vCPUs (AMD EPYC, Intel Xeon).", "rev-vdW-DF2 force constants of an adsorbate by finite differences in the DFT code, 2 runs (67 atoms): 443 to 681 s each on 16 vCPUs (Intel Xeon)."]}